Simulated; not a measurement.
{"formula": "Rb2TcBr6", "space_group": "Fm-3m", "property": "electric field gradients and quadrupole couplings", "method": {"name": "r²SCAN+rVV10", "program": "dft", "known_error": "In our tests on 74 crystals, none a known magnet or with a U, 83 quadrupole couplings lay typically 10% from the measured ones, but small ones can be far off, and in four salts with nearly degenerate d orbitals Fe's Mössbauer splittings were mostly 1.6 to 3 times too large."}, "notes": ["The gradients are for atoms at rest. Vzz is the tensor's principal value of largest size. A coupling is the size of eQVzz/h, for the isotope's tabulated quadrupole moment Q (Stone, IAEA, INDC(NDS)-0833, 2021).", "The gradients are those of the magnetic state, whose order, uneven filling of the orbitals or slight distortion can give a site a gradient or an asymmetry that the structure's symmetry forbids. Where it makes a site's atoms differ, the largest is given. An NQR line leaves out the hyperfine field of that order, which would split it.", "The remaining notes are on the crystal's structure and ground state.", "Without a U, the gap in r²SCAN+rVV10 of a compound with moments on an open d shell can be several times too narrow.", "r²SCAN+rVV10 can choose the wrong magnetic order, or give one to a crystal that really has none."], "structure": {"cell": {"a": 10.409}, "sites": [["Rb", "8c", 0.25, 0.25, 0.25], ["Tc", "4a", 0, 0, 0], ["Br", "24e", 0.242, 0, 0]], "relaxed_in": "r²SCAN+rVV10", "starting_structure": "a calculated one, made by putting other elements into a structure from the Materials Project or the Crystallography Open Database and relaxing it with the learned potential PET-OMat"}, "values": {"sites": {"Rb": {"Vzz_1e21_V_per_m2": 0.012, "asymmetry": 0.0, "isotope": "87Rb", "quadrupole_coupling_size_MHz": 0.039, "highest_NQR_line_MHz": 0.02}, "Tc": {"Vzz_1e21_V_per_m2": -0.022, "asymmetry": 0.0, "isotope": "99Tc", "quadrupole_coupling_size_MHz": 0.069, "highest_NQR_line_MHz": 0.011}, "Br": {"Vzz_1e21_V_per_m2": 31.3, "asymmetry": 0.01, "Vzz_axis": "along ⟨100⟩ (towards a neighbouring Tc)", "isotope": "79Br", "quadrupole_coupling_size_MHz": 233, "highest_NQR_line_MHz": 117}}}, "ground_state": {"method": "r²SCAN+rVV10", "program": "dft", "energy_above_hull_meV_per_atom": 0, "magnetic_order": "antiferromagnetic"}, "notes_on_the_results": {"notes": ["Among the atoms of Br, Vzz lies along 3 different directions.", "By Löwdin's projections, Br's p orbital along the axis of Vzz holds 1.62 electrons, and the two across it 1.91 each on average. These counts move charge from anions to cations, so they compare only between sites with like neighbours, and to about 0.03 electron. In our tests such counts followed large changes of a gradient, but not always those of about 10%."]}, "run_times": {"this_property": ["r²SCAN+rVV10 single point with electric field gradients (18 atoms, 64 k-points, spin-polarised): 18 s on 16 vCPUs (Intel Xeon).", "r²SCAN+rVV10 single point (18 atoms, 64 k-points, spin-polarised): 22 s on 16 vCPUs (Intel Xeon).", "Together these used 11 vCPU-minutes."]}}